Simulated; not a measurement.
{"material": "amorphous Hf₀.₇Ge₀.₃O₂ on monolayer MoSe₂", "family": "amorphous insulators on monolayer channels", "design": {"channel": "MoSe2", "host": "Hf", "guest": "Ge", "share": 0.3, "nitrogen": 0}, "what": "one periodic stack of amorphous Hf₀.₇Ge₀.₃O₂ and monolayer MoSe₂, with two interfaces", "formula": "Hf28Mo12Ge12H8O84Se24", "method": "A stack is periodic, with one perfect trigonal prismatic sheet of 12 formula units between the two faces of a film of the insulator. The film was melted and quenched alone by the learned potential PET-MAD, with every mass set to 25 u, and four hydrogens on each face, which extra anions balance (two H₂O in an oxide). Restraints kept it within 21 Å, the anions apart, and each hydrogen on an anion near its face. That potential, with D3's dispersion, laid the sheet on the film and set the stack's height. Then r²SCAN+rVV10 relaxed its atoms for up to about eight steps at Γ, and r²SCAN at one other k-point lined up the sheet and the film's middle by the potentials at their atoms. The insulator's edges are medians over 6 cells of the glass alone, which PET-MAD quenched and r²SCAN relaxed. They are from PBE0 with 1/ε∞ of exact exchange, in one snapshot of PET-MAD's zero-point and 300 K vibrations. The sheet is cut from the 2H crystal, as r²SCAN+rVV10 relaxes that. Its edges are the free sheet's in HSE06, each moved as spin–orbit coupling moves r²SCAN's. The code is our DFT code, but for the crystal, the spin–orbit shifts and the glass's ε∞, which are VASP's.", "check_against_measurements": {"summary": "This method failed its check, against 20 barriers for holes by photoemission on MoS₂ and WS₂ of one or more layers. A change of insulator was 1.31 eV off (root mean square), where 0.5 was allowed and predicting no change gives 1.28. The values were 1.0 eV off, and the worst, one each of TiO₂ and ZnO, 2.5 eV. Three changes of channel on silica were 0.95 eV off, against 0.57. Six conduction edges by internal photoemission were from 0.4 eV too low to 1.4 eV too high. These figures are from before hydrogen was tethered to the anions in the melt. The channel's gap, which the barrier for electrons subtracts, is unchecked, as are the density, the permittivity and the bonds.", "properties": {}}, "caveats": ["The barriers rest on the dipoles of the film's faces, which the potential and the assumed amount of hydrogen set, and the standard errors leave that out. The potential feels no long-range field, and nothing keeps a film unpolarised. So a stack's barriers are for the film's middle, between faces whose own can differ by 2 eV. An insulator that is grown on a sheet may meet it quite differently, and its screening of the sheet's gap isn't included.", "A stack has a gap if r²SCAN gives it over 0.3 eV at its one k-point. The others are averaged in, and the mean is unsound if they are the majority.", "By our own rule, a cell is partly crystallised if its cations' strongest Bragg peak is over half a perfect crystal's. Glassy ones have 0.15 to 0.4 of it, and some lie between.", "The hybrid's gaps of these glasses can miss those of real films by about 2 eV either way. Silica's is 9.9 eV against a measured 8.9 (Afanas'ev and Stesmans, 2000).", "The quick quench leaves defects in some films, such as molecules of water, or silicon with under four anions."], "this_stack": {"electron_barrier_ev": 1.563, "hole_barrier_ev": 2.697, "r2scan_gap_at_one_k_point_ev": 2.003}, "mean_of_all_stacks": {"electron_barrier_ev": 1.415, "hole_barrier_ev": 2.844, "percent_with_a_gap": 100.0}, "partly_crystallised": false, "strongest_bragg_peak_of_the_cations": 0.271, "closest_pair_across_without_hydrogen": {"atoms": "Se–O", "angstrom": 3.01}, "hydrogens_on_no_anion": 0, "oxygens_with_two_or_more_hydrogens": 0, "quench_ps": 14.7, "structure_from_learned_potential": {"lattice_angstrom": [[11.46, 0.0, 0.0], [-5.73, 9.924, 0.0], [0.0, 0.0, 25.107]], "sites_fractional": [["Mo", 0.1467, 0.6446, 0.064], ["Se", 0.8127, 0.3104, 0.9985], ["Se", 0.8127, 0.31, 0.1306], ["Mo", 0.3133, 0.9762, 0.0639], ["Se", 0.9788, 0.6431, 0.9987], ["Se", 0.9801, 0.644, 0.1304], ["Mo", 0.1463, 0.142, 0.0638], ["Se", 0.8121, 0.8094, 0.9989], ["Se", 0.813, 0.8099, 0.1305], ["Mo", 0.3117, 0.4753, 0.0648], ["Se", 0.9794, 0.1435, 0.9986], ["Se", 0.9806, 0.144, 0.13], ["Mo", 0.4791, 0.8095, 0.0648], ["Se", 0.1466, 0.4771, 0.9984], ["Se", 0.1451, 0.4781, 0.1297], ["Mo", 0.48, 0.3084, 0.0636], ["Se", 0.1461, 0.9758, 0.9978], ["Se", 0.1471, 0.9766, 0.1301], ["Mo", 0.6455, 0.6422, 0.0649], ["Se", 0.3129, 0.3098, 0.998], ["Se", 0.3134, 0.3074, 0.129], ["Mo", 0.8128, 0.9767, 0.0647], ["Se", 0.4775, 0.6407, 0.0], ["Se", 0.4784, 0.6424, 0.1306], ["Mo", 0.6461, 0.1431, 0.0644], ["Se", 0.3142, 0.8099, 0.9979], ["Se", 0.3126, 0.8105, 0.1304], ["Mo", 0.8128, 0.4766, 0.0648], ["Se", 0.4805, 0.1424, 0.9978], ["Se", 0.4793, 0.1428, 0.1298], ["Mo", 0.9802, 0.8103, 0.0645], ["Se", 0.6471, 0.4769, 0.9987], ["Se", 0.6445, 0.4745, 0.13], ["Mo", 0.9794, 0.3106, 0.0644], ["Se", 0.6461, 0.9761, 0.9989], ["Se", 0.6462, 0.9767, 0.1306], ["O", 0.6488, 0.7962, 0.3579], ["O", 0.916, 0.4773, 0.5091], ["O", 0.5884, 0.6294, 0.589], ["Hf", 0.5245, 0.0293, 0.6276], ["O", 0.6154, 0.1695, 0.6917], ["Hf", 0.6276, 0.6766, 0.8426], ["O", 0.4159, 0.8399, 0.7692], ["O", 0.1906, 0.4993, 0.3236], ["O", 0.3622, 0.0698, 0.2641], ["Ge", 0.9163, 0.1649, 0.6144], ["O", 0.7131, 0.2705, 0.3831], ["O", 0.3363, 0.2494, 0.833], ["O", 0.7319, 0.7862, 0.4619], ["O", 0.4889, 0.7129, 0.5137], ["O", 0.404, 0.1037, 0.7545], ["O", 0.7523, 0.1466, 0.6146], ["Hf", 0.012, 0.4426, 0.3577], ["O", 0.2119, 0.5873, 0.5183], ["Hf", 0.1316, 0.4639, 0.6717], ["Hf", 0.5899, 0.5939, 0.5079], ["Ge", 0.7553, 0.4648, 0.2923], ["Hf", 0.4828, 0.2357, 0.5476], ["Ge", 0.7832, 0.1759, 0.4132], ["O", 0.6216, 0.0321, 0.2881], ["Hf", 0.0659, 0.4173, 0.4991], ["O", 0.6227, 0.9547, 0.6899], ["O", 0.2755, 0.1794, 0.5666], ["Hf", 0.9574, 0.907, 0.6699], ["O", 0.9247, 0.8712, 0.7466], ["O", 0.9046, 0.5712, 0.6071], ["Hf", 0.5535, 0.8074, 0.4447], ["Hf", 0.9153, 0.8875, 0.5184], ["O", 0.6682, 0.3756, 0.58], ["O", 0.4183, 0.504, 0.3257], ["O", 0.6616, 0.0063, 0.4189], ["Ge", 0.0239, 0.744, 0.4121], ["O", 0.5143, 0.693, 0.6925], ["O", 0.4014, 0.7194, 0.3886], ["O", 0.2091, 0.6358, 0.6273], ["O", 0.781, 0.9124, 0.559], ["O", 0.8251, 0.0083, 0.8811], ["Hf", 0.3704, 0.9894, 0.4258], ["O", 0.0212, 0.5547, 0.6933], ["O", 0.0806, 0.7865, 0.8752], ["Ge", 0.4985, 0.3938, 0.8171], ["O", 0.8455, 0.3333, 0.7531], ["O", 0.0474, 0.047, 0.4773], ["O", 0.4986, 0.5348, 0.7823], ["O", 0.4135, 0.716, 0.2673], ["O", 0.4328, 0.1616, 0.6301], ["O", 0.2924, 0.3154, 0.4152], ["Ge", 0.0739, 0.6725, 0.6309], ["O", 0.3559, 0.1172, 0.4809], ["Hf", 0.6601, 0.8193, 0.6201], ["O", 0.0347, 0.9218, 0.5843], ["O", 0.9069, 0.4689, 0.3008], ["O", 0.437, 0.9552, 0.3546], ["O", 0.9069, 0.765, 0.3759], ["Hf", 0.2285, 0.9907, 0.6183], ["O", 0.1906, 0.3317, 0.5199], ["O", 0.0735, 0.0378, 0.8158], ["O", 0.0171, 0.5923, 0.4007], ["O", 0.266, 0.409, 0.6345], ["O", 0.7817, 0.5947, 0.2479], ["O", 0.505, 0.5939, 0.4317], ["O", 0.6843, 0.4936, 0.3513], ["Ge", 0.2114, 0.2866, 0.585], ["O", 0.9646, 0.3164, 0.5706], ["Hf", 0.6098, 0.3487, 0.4166], ["O", 0.9093, 0.6067, 0.7813], ["O", 0.8326, 0.0921, 0.7707], ["O", 0.6538, 0.8223, 0.786], ["Hf", 0.9997, 0.7902, 0.808], ["O", 0.1846, 0.8837, 0.4061], ["Hf", 0.5161, 0.1358, 0.3113], ["Hf", 0.7103, 0.5521, 0.6219], ["O", 0.7368, 0.459, 0.691], ["Hf", 0.7864, 0.1659, 0.7113], ["O", 0.5254, 0.4375, 0.6606], ["Hf", 0.3434, 0.7673, 0.5458], ["Hf", 0.7125, 0.6734, 0.3901], ["O", 0.9813, 0.7551, 0.4796], ["O", 0.5043, 0.8493, 0.5995], ["Hf", 0.2332, 0.1985, 0.4767], ["Hf", 0.3235, 0.4969, 0.3946], ["O", 0.4524, 0.1802, 0.3814], ["Ge", 0.8699, 0.4867, 0.7331], ["O", 0.5969, 0.3521, 0.78], ["Hf", 0.4092, 0.4867, 0.7066], ["O", 0.8523, 0.2375, 0.4772], ["O", 0.8513, 0.0048, 0.6561], ["O", 0.283, 0.4398, 0.2242], ["O", 0.161, 0.0587, 0.6863], ["O", 0.7954, 0.6559, 0.5447], ["O", 0.0857, 0.8144, 0.6623], ["Hf", 0.2251, 0.1056, 0.7628], ["Ge", 0.5466, 0.8253, 0.737], ["O", 0.5617, 0.7554, 0.8939], ["O", 0.1872, 0.895, 0.7707], ["Ge", 0.9419, 0.632, 0.5342], ["O", 0.3543, 0.2945, 0.7327], ["Hf", 0.5334, 0.2857, 0.7045], ["Hf", 0.8714, 0.9718, 0.8095], ["O", 0.6341, 0.2822, 0.4844], ["O", 0.6315, 0.3051, 0.2721], ["O", 0.1111, 0.7304, 0.5601], ["O", 0.3388, 0.936, 0.5759], ["O", 0.7829, 0.7406, 0.6537], ["O", 0.1319, 0.4376, 0.4241], ["O", 0.4127, 0.8752, 0.4749], ["Hf", 0.7661, 0.281, 0.5441], ["Ge", 0.3295, 0.5436, 0.2801], ["O", 0.5679, 0.4917, 0.8738], ["Hf", 0.5142, 0.8386, 0.327], ["O", 0.9174, 0.2415, 0.3684], ["O", 0.3447, 0.9224, 0.6736], ["O", 0.9732, 0.2712, 0.6744], ["O", 0.8267, 0.7763, 0.8431], ["O", 0.6871, 0.5369, 0.4493], ["O", 0.4664, 0.392, 0.5152], ["O", 0.2449, 0.4918, 0.7304], ["O", 0.0551, 0.1499, 0.5995], ["Ge", 0.3426, 0.9297, 0.7423], ["O", 0.5765, 0.1206, 0.5547], ["H", 0.2789, 0.9871, 0.269], ["H", 0.6982, 0.071, 0.2647], ["H", 0.2886, 0.3608, 0.2331], ["H", 0.6968, 0.5804, 0.2345], ["H", 0.3106, 0.2393, 0.8701], ["H", 0.8424, 0.971, 0.9123], ["H", 0.0556, 0.7583, 0.9113], ["H", 0.6039, 0.8525, 0.8936]]}, "structure_after_r2scan": {"lattice_angstrom": [[11.46, 0.0, 0.0], [-5.73, 9.924, 0.0], [0.0, 0.0, 25.107]], "sites_fractional": [["Mo", 0.1314, 0.6081, 0.0655], ["Se", 0.7977, 0.2741, 0.9998], ["Se", 0.7982, 0.2748, 0.1328], ["Mo", 0.2983, 0.9404, 0.0661], ["Se", 0.9641, 0.6074, 0.9997], ["Se", 0.9652, 0.6078, 0.1321], ["Mo", 0.1316, 0.1067, 0.0662], ["Se", 0.7976, 0.7742, 0.9994], ["Se", 0.7976, 0.7737, 0.1321], ["Mo", 0.2971, 0.4399, 0.0662], ["Se", 0.9656, 0.1081, 0.0007], ["Se", 0.9651, 0.1078, 0.1323], ["Mo", 0.4641, 0.7734, 0.0662], ["Se", 0.131, 0.4406, 0.9997], ["Se", 0.1304, 0.4419, 0.1317], ["Mo", 0.4645, 0.273, 0.0656], ["Se", 0.1316, 0.9408, 0.9999], ["Se", 0.1312, 0.9399, 0.1324], ["Mo", 0.6307, 0.6072, 0.0657], ["Se", 0.2977, 0.2736, 0.9996], ["Se", 0.2983, 0.2728, 0.1316], ["Mo", 0.7981, 0.9406, 0.0662], ["Se", 0.4627, 0.6056, 0.0002], ["Se", 0.4642, 0.6067, 0.1322], ["Mo", 0.6317, 0.1083, 0.0664], ["Se", 0.2989, 0.7745, 0.9994], ["Se", 0.2976, 0.7736, 0.1323], ["Mo", 0.7981, 0.4407, 0.0661], ["Se", 0.4651, 0.1068, 0.9997], ["Se", 0.4646, 0.1073, 0.1324], ["Mo", 0.9642, 0.774, 0.066], ["Se", 0.6315, 0.4404, 0.9997], ["Se", 0.6299, 0.4396, 0.1315], ["Mo", 0.964, 0.2746, 0.0661], ["Se", 0.6312, 0.9416, 0.0008], ["Se", 0.6313, 0.9406, 0.1324], ["O", 0.6426, 0.8083, 0.3583], ["O", 0.9258, 0.4902, 0.5091], ["O", 0.5929, 0.6424, 0.5883], ["Hf", 0.5306, 0.0427, 0.628], ["O", 0.6237, 0.1858, 0.6896], ["Hf", 0.6305, 0.687, 0.8433], ["O", 0.4194, 0.8518, 0.768], ["O", 0.1825, 0.4883, 0.3266], ["O", 0.3383, 0.0944, 0.2684], ["Ge", 0.9278, 0.1798, 0.618], ["O", 0.7949, 0.3376, 0.3995], ["O", 0.3414, 0.2588, 0.8316], ["O", 0.7358, 0.7986, 0.4594], ["O", 0.4998, 0.7327, 0.5127], ["O", 0.4089, 0.1163, 0.7525], ["O", 0.7655, 0.164, 0.6148], ["Hf", 0.0036, 0.4428, 0.3625], ["O", 0.2268, 0.5988, 0.5214], ["Hf", 0.1344, 0.4701, 0.6634], ["Hf", 0.5929, 0.6074, 0.507], ["Ge", 0.7622, 0.4681, 0.2911], ["Hf", 0.4898, 0.2474, 0.5463], ["Ge", 0.8084, 0.1896, 0.422], ["O", 0.5859, 0.0121, 0.2746], ["Hf", 0.0768, 0.4316, 0.5032], ["O", 0.6276, 0.9689, 0.6905], ["O", 0.2778, 0.1829, 0.5631], ["Hf", 0.9623, 0.9166, 0.669], ["O", 0.9275, 0.8831, 0.7455], ["O", 0.9093, 0.5858, 0.6048], ["Hf", 0.5571, 0.8222, 0.4424], ["Hf", 0.9165, 0.8958, 0.5172], ["O", 0.6726, 0.3866, 0.5821], ["O", 0.4211, 0.5148, 0.3273], ["O", 0.6629, 0.0314, 0.4247], ["Ge", 0.0343, 0.7642, 0.4099], ["O", 0.5203, 0.7053, 0.6923], ["O", 0.3957, 0.7255, 0.3882], ["O", 0.2186, 0.6537, 0.6261], ["O", 0.7826, 0.9202, 0.5577], ["O", 0.8307, 0.0156, 0.8809], ["Hf", 0.3843, 0.0042, 0.4246], ["O", 0.0223, 0.5573, 0.6887], ["O", 0.0761, 0.7867, 0.8738], ["Ge", 0.5031, 0.4051, 0.8168], ["O", 0.8478, 0.3457, 0.7538], ["O", 0.0491, 0.0523, 0.4753], ["O", 0.4963, 0.5431, 0.7831], ["O", 0.3914, 0.7007, 0.2654], ["O", 0.4363, 0.1742, 0.6294], ["O", 0.2904, 0.3217, 0.4136], ["Ge", 0.0788, 0.683, 0.6295], ["O", 0.3685, 0.1347, 0.4769], ["Hf", 0.6659, 0.8305, 0.6193], ["O", 0.0357, 0.9292, 0.5833], ["O", 0.9117, 0.4689, 0.2999], ["O", 0.4348, 0.957, 0.3514], ["O", 0.91, 0.7805, 0.3761], ["Hf", 0.232, 0.0002, 0.6167], ["O", 0.1947, 0.337, 0.5173], ["O", 0.076, 0.049, 0.8138], ["O", 0.0328, 0.6166, 0.3961], ["O", 0.2745, 0.4182, 0.6305], ["O", 0.7821, 0.5897, 0.2439], ["O", 0.5054, 0.6054, 0.4316], ["O", 0.6995, 0.5077, 0.3498], ["Ge", 0.2187, 0.2937, 0.5822], ["O", 0.9918, 0.3511, 0.5817], ["Hf", 0.645, 0.3692, 0.4165], ["O", 0.9218, 0.6238, 0.777], ["O", 0.825, 0.0987, 0.773], ["O", 0.6537, 0.8305, 0.7864], ["Hf", 0.0037, 0.8025, 0.807], ["O", 0.1948, 0.9082, 0.4062], ["Hf", 0.5011, 0.1284, 0.3044], ["Hf", 0.7135, 0.5642, 0.621], ["O", 0.7425, 0.4725, 0.6899], ["Hf", 0.7914, 0.1788, 0.7131], ["O", 0.531, 0.4529, 0.6605], ["Hf", 0.3527, 0.7825, 0.5461], ["Hf", 0.7144, 0.6858, 0.3885], ["O", 0.9869, 0.7671, 0.4779], ["O", 0.5109, 0.8631, 0.6], ["Hf", 0.2337, 0.2022, 0.4737], ["Hf", 0.3214, 0.5044, 0.3955], ["O", 0.4992, 0.1945, 0.3806], ["Ge", 0.8764, 0.4983, 0.7309], ["O", 0.5999, 0.3654, 0.778], ["Hf", 0.4113, 0.498, 0.7063], ["O", 0.869, 0.2417, 0.4882], ["O", 0.8565, 0.0145, 0.6554], ["O", 0.2719, 0.4164, 0.2283], ["O", 0.1656, 0.0692, 0.6846], ["O", 0.7988, 0.6671, 0.5425], ["O", 0.09, 0.8235, 0.6617], ["Hf", 0.2296, 0.1182, 0.7612], ["Ge", 0.5504, 0.837, 0.7366], ["O", 0.5611, 0.7577, 0.8963], ["O", 0.1923, 0.9098, 0.7703], ["Ge", 0.9485, 0.6459, 0.5326], ["O", 0.3566, 0.3056, 0.7307], ["Hf", 0.5376, 0.2983, 0.7025], ["Hf", 0.8732, 0.981, 0.8089], ["O", 0.6468, 0.2989, 0.4871], ["O", 0.6354, 0.304, 0.2762], ["O", 0.1179, 0.744, 0.5589], ["O", 0.3478, 0.9527, 0.5742], ["O", 0.7875, 0.7514, 0.6532], ["O", 0.1328, 0.4528, 0.4274], ["O", 0.415, 0.8856, 0.4738], ["Hf", 0.7765, 0.2983, 0.5487], ["Ge", 0.3161, 0.5296, 0.2808], ["O", 0.5764, 0.5025, 0.873], ["Hf", 0.4965, 0.8284, 0.3229], ["O", 0.9328, 0.2364, 0.3743], ["O", 0.3493, 0.9354, 0.6726], ["O", 0.9823, 0.2753, 0.6798], ["O", 0.8287, 0.7859, 0.8408], ["O", 0.6894, 0.5497, 0.4474], ["O", 0.4743, 0.4076, 0.5189], ["O", 0.2451, 0.5018, 0.724], ["O", 0.0597, 0.1595, 0.5971], ["Ge", 0.3462, 0.9419, 0.7414], ["O", 0.5874, 0.1356, 0.5559], ["H", 0.2451, 0.0262, 0.2714], ["H", 0.6399, 0.0328, 0.2428], ["H", 0.2918, 0.3464, 0.2382], ["H", 0.7013, 0.5579, 0.2229], ["H", 0.3078, 0.2509, 0.8676], ["H", 0.8555, 0.9899, 0.9137], ["H", 0.0673, 0.7531, 0.9093], ["H", 0.6006, 0.8543, 0.8994]]}, "definitions": "The barrier for holes is the channel's valence edge less the insulator's, and that for electrons is the insulator's conduction edge less the channel's. By our own rule, the glass's valence edge passes over one filled level for every 20 anions, which in oxides usually puts it 0.2 to 0.7 eV under the highest, and with nitrogen can put it further. Its conduction edge passes over up to as many empty levels that are spread over fewer than ten atoms.", "run_times": ["r²SCAN and HSE06 on the channel in our DFT code, 2 runs (3 to 12 atoms): 10 to 58 s each on 16 vCPUs (AMD EPYC).", "melt, quench and vibrations of the glass with PET-MAD, 6 runs (102 atoms): 838 to 933 s each on 4 vCPUs (Intel Xeon).", "r²SCAN relaxation of the glass in our DFT code, 6 runs (102 atoms): 213 to 309 s each on 16 vCPUs (AMD EPYC).", "levels of the glass in our DFT code, once with HSE06 and twice with dielectric-dependent PBE0, 6 runs (102 atoms): 456 to 827 s each on 16 vCPUs (AMD EPYC, Intel Xeon).", "melt and quench of the film with PET-MAD, 16 runs (132 atoms): 987 to 2,175 s each on 4 vCPUs (AMD EPYC, Intel Xeon).", "relaxation of the sheet on the film with PET-MAD and D3, 16 runs (168 atoms): 378 to 940 s each on 4 vCPUs (AMD EPYC, Intel Xeon).", "r²SCAN+rVV10 relaxation of the stack in our DFT code, 16 runs (168 atoms): 111 to 201 s each on 16 vCPUs (AMD EPYC)."]}